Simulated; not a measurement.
{"formula": "BaNiN", "space_group": "P4/mmm", "property": "plasma frequency and Fermi velocity", "method": {"name": "r²SCAN", "program": "The DFT code and BoltzTraP2 26.3.1", "known_error": "In our tests on 28 metals, its plasma frequencies missed the measured ones by 13% in the median and were mostly too high, most of all in the magnets Fe and FeSn, at 1.7 and 2.6 times the measured."}, "notes": ["BoltzTraP2 interpolated the bands from 315 irreducible k-points. The sums over the Fermi surface are at 300 K, without spin–orbit coupling. The plasma frequency is Drude's, unscreened. All electrons are taken to have one mean free path λ, which isn't calculated. Correlations that make electrons heavier are left out."], "structure": {"cell": {"a": 4.095, "c": 3.486}, "sites": [["Ba", "1a", 0, 0, 0], ["Ni", "1d", 0.5, 0.5, 0.5], ["N", "1c", 0.5, 0.5, 0]], "relaxed_in": "r²SCAN", "starting_structure": "a calculated one from the Alexandria database"}, "values": {"plasma_frequency_eV": 4.24, "rms_fermi_velocity_1e5_m_per_s": 5.79, "resistivity_times_mean_free_path_1e-16_ohm_m2": 15.9, "lowest_plasma_frequency_eV": 2.28, "highest_plasma_frequency_eV": 6.59, "resistivity_times_mean_free_path_along_best_axis_1e-16_ohm_m2": 6.44, "resistivity_times_mean_free_path_along_worst_axis_1e-16_ohm_m2": 60.0}, "ground_state": {"method": "r²SCAN", "program": "dft", "energy_above_hull_meV_per_atom": 12, "magnetic_order": "none"}, "notes_on_the_results": {"notes": ["The plasma frequency is 2.28 eV in the ab plane and 6.59 along c, with a root mean square of 4.24. On their own k-mesh, these sums have 0.40 states per eV and atom at the Fermi level.", "The resistivity times λ is 60.0 × 10⁻¹⁶ Ω m² in the ab plane and 6.44 along c, with a harmonic mean of 15.9.", "The remaining notes are on the crystal's structure and ground state.", "The crystal lies 12 meV per atom above another structure of this formula, a measured one (COD 1534796) in space group Pnma."]}, "run_times": {"this_property": ["r²SCAN single point with band energies, 3 runs (3 atoms, 768 k-points): from 8 s (bands at 125 k-points) to 12 s (bands at 320 k-points) on 4 vCPUs (Intel Xeon), summing to 29 s.", "BoltzTraP2, band interpolation and Boltzmann transport, 2 runs (3 atoms, 3 bands): 5 s (125 irreducible k-points) and 5 s (315 irreducible k-points) on 4 vCPUs (AMD EPYC).", "Together these used 2.6 vCPU-minutes."]}}